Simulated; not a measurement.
{"formula": "C2H7FeO8P", "space_group": "P2_1/c", "property": "refractive index and optical absorption", "method": {"name": "r²SCAN+U+rVV10 by independent particles, moved to HSE06's gap, without excitons, local fields, phonons or spin–orbit coupling", "program": "dft", "known_error": "We have no test on magnets, and in our tests on 54 other crystals with direct gaps over 1.2 eV, it missed the refractive index measured below the gap by 3% on average."}, "notes": ["In a magnet one shift for all transitions is crude, and those within an ion's own shell, which colour many such crystals, are missing. Local fields would lower the index and the absorption most for light polarised perpendicular to its layers. In our tests on four layered semiconductors, that index less the one within the layers was 0.2 to 0.6 too high, so a large birefringence may be half the real one, and a small one many times too small or of the wrong sign.", "The onsets share the error of HSE06's gap. In our tests on 44 magnetic insulators of 3d metals, HSE06 missed the measured gap, mostly an edge of absorption, by 0.7 eV on average, and was usually too wide.", "Coordinates of k are in the reciprocal axes of the conventional cell.", "The remaining notes are on the crystal's structure and ground state.", "In our tests on oxides, the gap in r²SCAN with a U missed measured ones by 0.5 eV on average, and was about as often too wide as too narrow.", "r²SCAN+U+rVV10 can choose the wrong magnetic order, or give one to a crystal that really has none."], "caution": "Some of these results are doubtful; see the notes after them.", "values": {"refractive_index_at_long_wavelengths": 1.67, "electronic_permittivity": 2.78, "refractive_index_at_589_nm": 1.69, "refractive_index_at_589_nm_by_polarisation": {"at 29° from a": 1.6, "along b": 1.71, "at 47° from c": 1.74}, "birefringence_at_long_wavelengths": 0.137, "birefringence_at_589_nm": 0.143, "abbe_number": 54, "onset_of_direct_absorption_at_1_per_μm_eV": 5.66, "onset_above_band_gap_eV": 1.59, "onset_of_direct_absorption_at_10_per_μm_eV": 6.68, "direct_absorption_at_589_nm_per_μm": 0, "efficiency_of_an_ideal_solar_cell_0.5_μm_thick_by_direct_absorption_percent": 0.0}, "structure": {"cell": {"a": 5.64, "b": 15.36, "c": 7.762, "beta": 108.24}, "sites": [["Fe", "4e", 0.2344, 0.1335, 0.4798], ["H", "4e", 0.0126, 0.7253, 0.7552], ["H", "4e", 0.0389, 0.5693, 0.8283], ["H", "4e", 0.2165, 0.6304, 0.9756], ["H", "4e", 0.2114, 0.6951, 0.497], ["H", "4e", 0.273, 0.072, 0.9967], ["H", "4e", 0.4604, 0.5191, 0.1495], ["H", "4e", 0.4457, 0.5569, 0.714], ["C", "4e", 0.1381, 0.5726, 0.3588], ["C", "4e", 0.2045, 0.6685, 0.3647], ["P", "4e", 0.4856, 0.1818, 0.1658], ["O", "4e", 0.0207, 0.0427, 0.2819], ["O", "4e", 0.028, 0.7138, 0.2195], ["O", "4e", 0.0482, 0.6271, 0.8865], ["O", "4e", 0.2577, 0.5284, 0.4935], ["O", "4e", 0.2836, 0.1382, 0.0027], ["O", "4e", 0.437, 0.2227, 0.6692], ["O", "4e", 0.4555, 0.0441, 0.6605], ["O", "4e", 0.4947, 0.6342, 0.1563]], "relaxed_in": "r²SCAN+U+rVV10 (U = 2.5 eV on Fe)", "starting_structure": "a measured one from the Crystallography Open Database"}, "ground_state": {"method": "r²SCAN+U+rVV10", "program": "dft", "energy_above_hull_meV_per_atom": 92, "magnetic_order": "ferrimagnetic", "kind_of_order_is_decided_in_this_method": false}, "notes_on_the_results": {"notes": ["Every transition is moved up by 0.63 eV, which makes the least direct gap 4.07 eV, as in HSE06. That is also its band gap.", "The transition across r²SCAN+U+rVV10's least direct gap, at the zone-boundary point k = (0.5, 0.5, 0), is forbidden or nearly so: its Kane energy 2|p|²/m is under 0.01 eV. The first transition at that point whose mean Kane energy is 1 eV or more lies 2.74 eV higher.", "Direct absorption that is under 1 per μm, but can still matter in a thick piece, begins at the least direct gap of 4.07 eV.", "Some polarisation reaches 1 per μm at 4.73 eV, but from 4.79 to 5.48 eV none does, and only at 5.99 eV do they all.", "Up to 11 eV, the mean ε₂, smoothed, has a peak of 1.7 at 7.5 eV.", "A weaker band lies below the main absorption, and the onset at 1 per μm may be either's.", "The remaining notes are on the crystal's structure and ground state.", "The magnetic order is undecided, since the lowest states are too close to rank with confidence."]}, "run_times": {"this_property": ["HSE06 single point with band energies (76 atoms, 10 k-points, bands at 3 k-points, spin-polarised): 11 min on 32 vCPUs (AMD EPYC).", "r²SCAN+U+rVV10 single point with independent-particle optics, 2 runs (76 atoms, 60 k-points, spin-polarised): 11 min (1 k-point for the optics, 122 empty bands) and 74 min (187 empty bands) on 16 vCPUs (AMD EPYC).", "Together these used 28 vCPU-hours."]}}